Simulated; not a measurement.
{"material": "amorphous SiO₂/largely crystalline HfO₂ with an oxide layer of 75% Zr and 25% Mg", "family": "dipole layers between amorphous silica and largely crystalline hafnia", "design": {"dopant": "Mg", "codopant": "Zr", "share": 75}, "added_cations_1e14_per_cm2": {"Mg": 1.81, "Zr": 5.44}, "method": "Learned potentials made this structure. NEP89 quenched the two films, and PET-MAD relaxed them, and then, with every mass set to 25 u, melted the middle of the stack at 5000 K, held it at 3200 K for 4.5 ps, cooled it to 1400 K in 9 ps and then to 100 K, and relaxed it. r²SCAN at 500 eV (PAW, Γ point, dipole correction) then relaxed it for up to 12 steps, towards 0.12 eV/Å. Atoms tagged 0 stayed where the potentials put them, and those tagged 2 moved as one body. The undoped stacks' and crystalline oxides' values were calculated beforehand in the DFT code, with the same PAW files. A threshold shift is the vacuum step of a blank, which is the same stack with a layer of HfO₂, less this stack's.", "check_against_measurements": "This method missed its check: for six elements, differences between mean shifts were 0.32 V off, where 0.25 was allowed and predicting no change gives 0.44. That supports a large change's direction, and not its size. The other quantities are unchecked. No measured shift was compared for Zr.", "limits": "There is no silicon channel, gate metal or fixed charge, and the layer was put at the interface by hand. The potentials have no explicit long-range electrostatics. PET-MAD's energies favour large dipoles more than r²SCAN's do, so it probably exaggerates differences between layers. The slab's free faces can set its gap. The melt's height is fixed by an assumed volume for each oxide, which the added thickness mostly repeats.", "note": "This is one small glass. Its step scatters from glass to glass by 0.6 to 1.2 V, depending on the layer, so only the mean of many is a prediction. A state's shares are as the DFT code divides it among the atoms, and another division would give other shares.", "zero_of_the_shifts": "The blank only adds HfO₂ to HfO₂, which should shift nothing, yet its vacuum step lies 0.26 ± 0.05 V from that of the stack with no layer, for an unknown cause. So the zero of these shifts is unsure by about that much, and those from the blank were mostly more negative than the measured ones. This layer's mean shift is negative from the blank and positive from the stack with no layer, so the calculation doesn't show which way it moves a threshold.", "threshold_shift_of_all_cells_V": {"mean": -0.092, "standard_error": 0.061, "cells": 128, "mean_from_the_stack_with_no_layer": 0.173}, "r2SCAN": {"vacuum_step_hafnia_less_silica_eV": -1.412, "slab_gap_eV": 3.614, "highest_filled_state_shares": {"O": 0.94, "Si": 0.0, "Hf": 0.04, "Zr": 0.02, "Mg": 0.01}, "lowest_empty_state_shares": {"O": 0.4, "Si": 0.0, "Hf": 0.59, "Zr": 0.01, "Mg": 0.0}, "threshold_shift_V": 0.267, "largest_force_left_eV_per_angstrom": 0.054, "dopants": {"Mg": {"effective_coordination_number": 4.42, "oxygen_bond_angstrom": 2.049, "share_of_its_oxygens_on_Si": 0.44, "share_of_its_oxygens_on_Hf": 0.67}, "Zr": {"effective_coordination_number": 5.05, "oxygen_bond_angstrom": 2.076, "share_of_its_oxygens_on_Si": 0.31, "share_of_its_oxygens_on_Hf": 0.66}}, "Si_O_Si_bridges": 44, "oxygens_on_one_Si": 9, "O_O_bonds": 0}, "structure_from_the_learned_potentials": {"cell_angstrom": [10.5, 10.5, 29.0], "elements": "O O O O O O O O O Si O O Si Si O Si Si Si O O O O O O O Si O O O O O Si O O O O O O O O O O Si Si Si O Si O O O Si O O O Si Si O O Si Si Si O Si O Si Si O O Si O Si Si O Hf O O Hf Hf Hf O O Hf Hf O O O O Hf O O O O Hf Hf Hf Hf Hf O O O O Hf Hf O O O Hf O Hf O O O Hf Hf O O Hf O O Hf O Hf O O O Hf Hf O O O O O O Hf O O O O O O O O O O O O Zr O Mg O Zr Zr O O O O O Zr Mg Zr O Zr O O O O", "tags": "0110111011010100010100100010011100100001110011011111110100010000010011112111221212211112112211111122211222221222112122222212122111112212221211111111111111111111111111", "positions_angstrom": [[2.528, 2.356, 7.869], [1.95, 8.827, 13.526], [8.866, 10.013, 10.916], [9.384, 2.866, 5.596], [2.238, 2.483, 12.342], [0.627, 4.126, 11.988], [6.484, 6.967, 13.185], [5.701, 1.542, 8.254], [4.208, 4.914, 13.904], [1.527, 7.608, 10.016], [9.777, 0.232, 5.866], [1.352, 6.143, 10.705], [1.121, 2.605, 8.643], [9.254, 0.102, 12.4], [4.651, 5.591, 5.327], [5.046, 5.304, 8.481], [5.757, 1.38, 6.642], [9.159, 8.955, 9.734], [10.267, 6.33, 7.682], [4.644, 2.215, 13.237], [6.161, 8.542, 7.984], [0.676, 4.146, 8.487], [4.276, 8.143, 12.897], [8.3, 8.687, 6.315], [2.06, 7.514, 8.467], [2.782, 2.344, 6.251], [3.44, 0.081, 12.151], [6.246, 7.569, 5.541], [6.214, 5.723, 7.449], [0.046, 8.221, 10.12], [2.528, 8.48, 10.917], [10.456, 5.454, 11.237], [2.756, 3.814, 5.563], [6.211, 10.37, 6.167], [4.27, 1.964, 10.57], [10.495, 1.789, 7.802], [9.468, 9.701, 8.321], [2.093, 6.323, 6.158], [4.251, 1.66, 6.029], [5.88, 8.575, 10.852], [1.132, 2.11, 10.144], [7.962, 7.833, 9.608], [6.706, 8.83, 6.487], [8.045, 3.649, 6.183], [3.048, 9.052, 12.329], [1.421, 6.175, 13.844], [3.29, 5.213, 6.145], [6.545, 9.488, 13.28], [0.181, 0.933, 12.344], [5.254, 6.576, 9.5], [3.665, 1.678, 12.062], [5.422, 3.972, 9.31], [6.252, 5.109, 15.634], [9.632, 6.306, 12.316], [1.117, 7.121, 7.196], [7.868, 2.559, 11.935], [1.428, 1.684, 5.602], [7.371, 4.934, 5.355], [9.78, 4.975, 8.448], [0.487, 2.399, 11.612], [6.162, 5.963, 5.844], [6.855, 2.518, 6.206], [9.676, 9.382, 6.75], [8.59, 4.231, 7.623], [10.389, 1.69, 6.17], [6.313, 7.852, 9.457], [3.717, 4.89, 7.675], [0.492, 8.458, 6.505], [5.87, 8.305, 12.464], [9.421, 5.234, 9.997], [5.573, 2.397, 9.682], [2.148, 9.303, 15.137], [3.548, 9.106, 23.673], [3.434, 4.228, 17.732], [9.346, 2.758, 11.273], [8.737, 5.404, 17.963], [1.799, 2.705, 23.243], [1.8, 7.954, 23.241], [10.498, 4.286, 18.417], [7.051, 6.665, 23.61], [8.796, 6.891, 14.637], [3.548, 5.29, 22.143], [5.299, 7.953, 23.242], [7.068, 2.796, 15.921], [3.744, 2.629, 19.144], [7.349, 3.754, 12.933], [5.393, 4.834, 18.215], [0.053, 0.04, 22.142], [9.1, 8.535, 19.062], [2.021, 0.482, 17.727], [0.047, 3.856, 23.666], [5.298, 9.42, 21.853], [1.817, 1.578, 19.472], [5.327, 1.327, 19.474], [5.305, 6.366, 19.553], [8.548, 1.422, 16.185], [7.153, 4.121, 17.491], [7.069, 5.443, 20.114], [0.05, 6.666, 23.609], [3.55, 1.416, 23.615], [1.8, 4.17, 21.851], [7.572, 8.623, 14.826], [1.71, 1.833, 16.009], [8.801, 9.424, 21.849], [1.801, 1.443, 21.661], [8.802, 6.695, 21.655], [8.799, 2.703, 23.236], [0.05, 9.108, 23.667], [8.889, 1.56, 19.524], [7.046, 3.854, 23.662], [5.296, 1.441, 21.655], [7.05, 1.414, 23.606], [8.588, 6.755, 19.542], [1.957, 6.79, 19.506], [5.299, 6.692, 21.658], [0.026, 2.961, 19.864], [5.297, 2.704, 23.236], [8.798, 4.173, 21.848], [8.805, 1.444, 21.653], [0.049, 5.289, 22.141], [1.802, 6.692, 21.658], [7.049, 0.038, 22.14], [1.5, 8.422, 18.512], [3.549, 3.857, 23.669], [3.848, 7.802, 19.223], [7.048, 5.29, 22.141], [3.549, 0.039, 22.147], [10.498, 5.802, 19.938], [4.047, 3.035, 16.187], [7.319, 10.435, 15.833], [3.483, 5.399, 19.985], [10.374, 1.38, 15.549], [1.802, 9.418, 21.849], [8.8, 7.956, 23.238], [7.165, 0.278, 19.998], [3.549, 6.665, 23.613], [0.05, 1.415, 23.613], [5.297, 4.171, 21.847], [3.428, 0.201, 19.975], [7.05, 9.106, 23.666], [6.826, 2.598, 18.871], [1.668, 5.428, 18.058], [1.557, 2.972, 17.789], [0.092, 0.445, 19.979], [2.486, 0.365, 14.984], [3.716, 5.885, 16.566], [2.25, 4.451, 13.496], [0.71, 8.726, 15.65], [10.36, 9.004, 17.545], [6.087, 7.965, 15.98], [3.372, 9.41, 18.062], [7.365, 9.316, 17.871], [1.596, 3.553, 15.021], [3.322, 8.69, 16.086], [9.062, 2.908, 17.689], [5.288, 10.33, 18.086], [8.864, 0.366, 17.89], [5.416, 3.371, 14.678], [7.923, 5.652, 13.271], [10.479, 7.556, 13.945], [8.654, 8.52, 16.616], [4.866, 6.57, 15.223], [6.706, 7.65, 18.887], [6.857, 2.256, 10.672], [9.36, 9.335, 13.441], [8.115, 1.197, 12.856]]}, "structure_after_r2SCAN": {"cell_angstrom": [10.5, 10.5, 29.0], "elements": "O O O O O O O O O Si O O Si Si O Si Si Si O O O O O O O Si O O O O O Si O O O O O O O O O O Si Si Si O Si O O O Si O O O Si Si O O Si Si Si O Si O Si Si O O Si O Si Si O Hf O O Hf Hf Hf O O Hf Hf O O O O Hf O O O O Hf Hf Hf Hf Hf O O O O Hf Hf O O O Hf O Hf O O O Hf Hf O O Hf O O Hf O Hf O O O Hf Hf O O O O O O Hf O O O O O O O O O O O O Zr O Mg O Zr Zr O O O O O Zr Mg Zr O Zr O O O O", "tags": "0110111011010100010100100010011100100001110011011111110100010000010011112111221212211112112211111122211222221222112122222212122111112212221211111111111111111111111111", "positions_angstrom": [[2.528, 2.356, 7.869], [1.88, 8.854, 13.298], [8.825, 10.079, 10.874], [9.384, 2.866, 5.596], [2.209, 2.488, 12.301], [0.57, 4.116, 11.936], [6.501, 7.092, 13.076], [5.701, 1.542, 8.254], [4.18, 5.005, 13.685], [1.502, 7.601, 9.996], [9.777, 0.232, 5.866], [1.29, 6.14, 10.678], [1.121, 2.605, 8.643], [9.248, 0.122, 12.359], [4.651, 5.591, 5.327], [5.046, 5.304, 8.481], [5.757, 1.38, 6.642], [9.149, 8.978, 9.737], [10.267, 6.33, 7.682], [4.66, 2.209, 13.046], [6.161, 8.542, 7.984], [0.676, 4.146, 8.487], [4.272, 8.206, 12.836], [8.3, 8.687, 6.315], [2.06, 7.514, 8.467], [2.782, 2.344, 6.251], [3.421, 0.089, 11.959], [6.246, 7.569, 5.541], [6.214, 5.723, 7.449], [0.048, 8.273, 10.155], [2.609, 8.426, 10.792], [10.392, 5.456, 11.219], [2.756, 3.814, 5.563], [6.211, 10.37, 6.167], [4.19, 2.022, 10.449], [10.495, 1.789, 7.802], [9.468, 9.701, 8.321], [2.093, 6.323, 6.158], [4.251, 1.66, 6.029], [5.814, 8.661, 10.755], [1.126, 2.085, 10.128], [7.958, 7.848, 9.633], [6.706, 8.83, 6.487], [8.045, 3.649, 6.183], [3.045, 9.067, 12.185], [1.423, 6.246, 13.712], [3.29, 5.213, 6.145], [6.525, 9.614, 13.132], [0.178, 0.925, 12.301], [5.275, 6.566, 9.51], [3.619, 1.688, 11.936], [5.465, 3.98, 9.295], [6.31, 5.199, 15.3], [9.562, 6.292, 12.291], [1.117, 7.121, 7.196], [7.843, 2.549, 11.889], [1.428, 1.684, 5.602], [7.371, 4.934, 5.355], [9.78, 4.975, 8.448], [0.463, 2.393, 11.578], [6.162, 5.963, 5.844], [6.855, 2.518, 6.206], [9.676, 9.382, 6.75], [8.59, 4.231, 7.623], [10.389, 1.69, 6.17], [6.312, 7.857, 9.441], [3.717, 4.89, 7.675], [0.492, 8.458, 6.505], [5.852, 8.416, 12.357], [9.37, 5.224, 9.978], [5.556, 2.401, 9.655], [2.129, 9.35, 14.882], [3.501, 9.094, 23.24], [3.388, 4.231, 17.414], [9.313, 2.722, 11.217], [8.733, 5.473, 17.53], [1.752, 2.694, 22.81], [1.753, 7.943, 22.807], [10.456, 4.318, 17.987], [7.004, 6.654, 23.176], [8.774, 6.883, 14.583], [3.501, 5.279, 21.709], [5.252, 7.942, 22.808], [6.984, 2.805, 15.626], [3.716, 2.628, 18.783], [7.294, 3.759, 12.844], [5.383, 4.734, 17.875], [0.006, 0.029, 21.709], [9.036, 8.606, 18.797], [1.936, 0.462, 17.351], [-0.0, 3.844, 23.233], [5.251, 9.409, 21.42], [1.742, 1.567, 19.084], [5.294, 1.373, 19.07], [5.271, 6.354, 19.108], [8.494, 1.45, 15.772], [7.157, 4.184, 17.124], [7.043, 5.44, 19.677], [0.003, 6.655, 23.176], [3.503, 1.404, 23.182], [1.753, 4.158, 21.418], [7.548, 8.645, 14.651], [1.675, 1.851, 15.688], [8.754, 9.413, 21.416], [1.754, 1.432, 21.228], [8.755, 6.684, 21.222], [8.752, 2.692, 22.803], [0.003, 9.096, 23.234], [8.82, 1.645, 19.11], [6.999, 3.843, 23.229], [5.249, 1.43, 21.222], [7.003, 1.403, 23.173], [8.549, 6.794, 19.12], [1.906, 6.787, 19.086], [5.252, 6.681, 21.224], [-0.068, 2.99, 19.454], [5.25, 2.693, 22.803], [8.752, 4.161, 21.415], [8.758, 1.433, 21.22], [0.002, 5.278, 21.708], [1.755, 6.68, 21.224], [7.002, 0.026, 21.707], [1.464, 8.459, 18.201], [3.502, 3.846, 23.235], [3.807, 7.805, 18.87], [7.001, 5.278, 21.708], [3.502, 0.028, 21.713], [10.464, 5.803, 19.518], [3.981, 3.07, 15.853], [7.222, 10.47, 15.62], [3.436, 5.379, 19.538], [10.358, 1.387, 15.205], [1.755, 9.407, 21.416], [8.754, 7.945, 22.804], [7.118, 0.244, 19.563], [3.502, 6.653, 23.18], [0.002, 1.404, 23.179], [5.25, 4.159, 21.413], [3.38, 0.199, 19.571], [7.003, 9.094, 23.233], [6.873, 2.592, 18.542], [1.611, 5.452, 17.61], [1.531, 2.964, 17.478], [0.058, 0.441, 19.552], [2.517, 0.394, 14.693], [3.812, 5.98, 16.409], [2.223, 4.518, 13.363], [0.706, 8.82, 15.46], [10.327, 9.246, 17.363], [6.048, 8.016, 15.799], [3.348, 9.418, 17.751], [7.307, 9.414, 17.618], [1.497, 3.68, 14.887], [3.317, 8.672, 15.761], [9.024, 2.975, 17.233], [5.23, 10.373, 17.719], [8.882, 0.454, 17.51], [5.409, 3.447, 14.404], [7.832, 5.654, 13.308], [10.438, 7.561, 13.897], [8.657, 8.636, 16.37], [4.818, 6.702, 14.978], [6.668, 7.654, 18.498], [6.81, 2.192, 10.67], [9.32, 9.331, 13.355], [8.15, 1.244, 12.899]]}, "run_times": ["melt and quench of 2 cells with the learned potential PET-MAD, 64 runs (166 atoms): 2,265 to 5,915 s each on 4 vCPUs (AMD EPYC, Intel Xeon).", "r²SCAN relaxation, 128 runs (166 atoms): 116 to 1,186 s each on 16 vCPUs (AMD EPYC, Intel Xeon).", "HSE06 single point, 4 runs (166 atoms): 663 to 795 s each on 16 vCPUs (AMD EPYC, Intel Xeon)."]}